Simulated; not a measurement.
{"series": "Knocking In, kicked with one shared ligand, off a rearranged form of amorphous InGaZnO₄ with OH, along the normal, after a modification (6 in the cell, or 5.2 per nm²)", "what_changes": "the modifier, and with it the site", "about": "These values are gathered from the members' own records, and the series may have further members that aren't given here. A pair of members is compared in the methods that have both. The methods disagree on it if two put it in opposite orders, each by more than any stated margin, and it's otherwise too close to tell if one is within that margin. Signs are counted likewise. A percentage is null where the mean size is within the margin. Agreement between methods doesn't show that they're right.", "quantities": [{"quantity": "the frozen removal energy, in eV", "methods_and_checks": ["In VASP, on few k-points. The energy to take the kicked atoms far away with every atom frozen, theirs and the slab's, as single points on the r²SCAN structure. The slab and the free atoms are each neutral, and each the lowest that a few starting spins led to. The other methods start from r²SCAN's electronic states, and only rVV10 has long-range dispersion. Nothing relaxes, so it's more than a desorption energy. It can't be measured."], "members": [{"member": "OH replaced by Br: InBr from atom 70, with 5 bonds to Br, Ga and O", "note": "Its own record lists doubts.", "r²SCAN": 7.61, "r²SCAN+rVV10": 8.02, "PBEsol": 7.25, "RPBE": 5.51, "HSE06": 7.57}, {"member": "OH replaced by F: InF from atom 69, with 6 bonds to F, O and Zn", "note": "Its own record lists doubts.", "r²SCAN": 8.74, "r²SCAN+rVV10": 9.08, "PBEsol": 8.24, "RPBE": 6.44, "HSE06": 8.87}], "agreement": {"margin": 0.1, "all methods": {"on_each_member's_sign": {"agree": 2, "disagree": 0}, "on_each_pair's_order": {"agree": 1, "disagree": 0}}, "r²SCAN+rVV10 against r²SCAN": {"on_each_member's_sign": {"agree": 2, "disagree": 0}, "on_each_pair's_order": {"agree": 1, "disagree": 0}, "mean_difference": 0.375, "mean_absolute_difference_as_percent_of_the_mean_size": 4.6, "mean_absolute_difference_in_changes_between_members_as_percent_of_their_mean_size": 6.2}, "PBEsol against r²SCAN": {"on_each_member's_sign": {"agree": 2, "disagree": 0}, "on_each_pair's_order": {"agree": 1, "disagree": 0}, "mean_difference": -0.43, "mean_absolute_difference_as_percent_of_the_mean_size": 5.3, "mean_absolute_difference_in_changes_between_members_as_percent_of_their_mean_size": 12.4}, "RPBE against r²SCAN": {"on_each_member's_sign": {"agree": 2, "disagree": 0}, "on_each_pair's_order": {"agree": 1, "disagree": 0}, "mean_difference": -2.2, "mean_absolute_difference_as_percent_of_the_mean_size": 26.9, "mean_absolute_difference_in_changes_between_members_as_percent_of_their_mean_size": 17.7}, "HSE06 against r²SCAN": {"on_each_member's_sign": {"agree": 2, "disagree": 0}, "on_each_pair's_order": {"agree": 1, "disagree": 0}, "mean_difference": 0.045, "mean_absolute_difference_as_percent_of_the_mean_size": 1.0, "mean_absolute_difference_in_changes_between_members_as_percent_of_their_mean_size": 15.0}}}]}